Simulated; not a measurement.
{"formula": "NiAlGe", "space_group": "P4/nmm", "property": "orbital make-up of the electronic states", "method": {"name": "r²SCAN, with Löwdin's projections of the states", "program": "our DFT code", "known_error": "In our tests on 61 crystals, our DFT code and VASP agreed within 0.05 eV on a centre and 1 point on a share nine times in ten, but another choice of orbitals often changes a share by 10 to 60% of itself, and typically moves a centre by 0.1 eV, or by 0.3 for an early metal's d and 0.7 for a metal's p."}, "notes": ["Our DFT code projects the states on free atoms' orbitals, made orthogonal by Löwdin's method, and our own script averages over energy, so counts and shares are approximate.", "A shell's centre is the mean energy of the middle 80% of its filled states, over all its element's atoms, and its marks are the means around their 10% and 90% points. Its count includes its share of the bonds, so a formally empty shell has one too.", "Energies are from the Fermi level, and states are counted down to −12 eV, or −17 for Al 3p, Ge 4s and Ge 4p. A shell may have gaps between its marks, so its centre is a mean and needn't be a level. Weight in a distant band can pull a mark far out, and the centre too.", "Densities of states are of both spins, and are converged to about 5%, except beside narrow peaks and in dips. Those at the Fermi level are averaged over about 0.1 eV, so beside a steep edge they take in its tail.", "The rest of the states lies in shells that aren't named, such as most elements' outer s, or in no orbital, as between the atoms. Most metals' empty p shells aren't projected on, so their neighbours' counts and shares take in part of that weight."], "caution": "The crystal's structure or ground state is in some doubt; see the notes after the results.", "values": {"filled_shells": {"Ni 3d": {"electrons_per_atom": 8.9, "centre_eV": -2.5, "lower_mark_eV": -4.3, "upper_mark_eV": -1.0}, "Al 3p": {"electrons_per_atom": 2.1, "centre_eV": -4.96, "lower_mark_eV": -10.7, "upper_mark_eV": -1.1}, "Ge 4s": {"electrons_per_atom": 1.3, "centre_eV": -9.33, "lower_mark_eV": -11.6, "upper_mark_eV": -4.0}, "Ge 4p": {"electrons_per_atom": 3.0, "centre_eV": -4.09, "lower_mark_eV": -7.4, "upper_mark_eV": -1.0}}, "states_at_the_fermi_level_per_eV_per_atom": 0.33, "mean_states_per_eV_per_atom_in_ranges_from_the_fermi_level": {"−1.5 to 0 eV": 0.52, "−0.3 to 0 eV": 0.36, "0 to 0.3 eV": 0.29, "0 to 1.5 eV": 0.23}, "shares_at_the_fermi_level_percent": {"Ni 3d": 40, "Ge 4p": 32, "Al 3p": 16, "Ge 4s": 4, "the rest": 8}, "states_at_the_fermi_level_per_eV_per_atom_of_its_element": {"Ni 3d": 0.39, "Al 3p": 0.16, "Ge 4s": 0.036, "Ge 4p": 0.32}}, "structure": {"origin_choice": 2, "cell": {"a": 3.947, "c": 5.498}, "sites": [["Ni", "2a", 0.75, 0.25, 0], ["Al", "2c", 0.25, 0.25, 0.2738], ["Ge", "2c", 0.25, 0.25, 0.7311]], "relaxed_in": "r²SCAN", "starting_structure": "a calculated one from the Alexandria database"}, "ground_state": {"method": "r²SCAN", "program": "our DFT code", "energy_above_hull_meV_per_atom": 113, "magnetic_order": "none"}, "notes_on_the_results": {"notes": ["Within 1.5 eV of the Fermi level the density of states, per eV and atom and averaged over about 0.1 eV, is highest (0.73) at −0.90 eV. Within 1.5 eV of the Fermi level it is lowest (0.16) at +0.70 eV.", "The remaining notes are on the crystal's structure and ground state.", "Another structure of this formula, one from the Materials Project in space group F-43m, lies 84 meV per atom below the crystal."]}, "run_times": {"this_property": ["Our DFT code, r²SCAN single point with density of states (6 atoms, 567 k-points, 3,468-point k-mesh for the density of states): 40 s on 4 vCPUs (Intel Xeon)."]}}